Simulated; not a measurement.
{"formula": "SrTa2O6", "space_group": "Pnma", "property": "the gap in a hybrid whose exact exchange follows the crystal's screening at every distance", "method": {"name": "a range-separated dielectric-dependent hybrid, starting from the crystal as relaxed in r²SCAN", "program": "dft", "run_in": "DD-RSH-CAM with spin–orbit coupling", "in_general": "DD-RSH-CAM (Chen et al., 2018, Phys. Rev. Materials 2, 073803) has full exact exchange at short range, and at long range a share 1/ε∞, by r²SCAN. Elements beyond Ni bring spin–orbit coupling, except beside some lanthanides. Zero-point motion is omitted. On 37 semiconductors without O or Cu, at measured cells, its mean error was 0.16 eV, and plain HSE06's 0.22. Many oxides' gaps are 0.5 to 1 eV too wide. The DFT code gives the permittivity, the screening and the levels. Our own scripts fit the range, and find the band edges, taking levels between the k-mesh's points from a like hybrid of shorter range.", "caveats": ["Where a band edge is made of d levels whose shell isn't full, DD-RSH-CAM's gap can be far too wide: by 1 to 3 eV in the monoxides from MnO to NiO (Liu et al., 2020, J. Phys.: Condens. Matter 32, 015502). In our tests it is 0.7 eV too wide in TiO₂, whose shell is empty, and in LiCoO₂, whose cobalt has no moment, it is 6.5 eV where HSE06 gives 4.2."]}, "notes": ["The DFT code calculated the crystal as relaxed in r²SCAN, with no atom moved, and made its orbitals self-consistent in the dielectric-dependent hybrid DD-RSH-CAM. Here its share of exact exchange falls from 100% at short range to 22.4% at long range, and the rest is PBE's. The share is half way down when two electrons are 0.35 Å apart.", "Where a band edge is made of d levels whose shell isn't full, DD-RSH-CAM's gap can be far too wide: by 1 to 3 eV in the monoxides from MnO to NiO (Liu et al., 2020, J. Phys.: Condens. Matter 32, 015502). In our tests it is 0.7 eV too wide in TiO₂, whose shell is empty, and in LiCoO₂, whose cobalt has no moment, it is 6.5 eV where HSE06 gives 4.2."], "structure": {"cell": {"a": 11.044, "b": 7.638, "c": 5.625}, "sites": [["Sr", "4c", 0.0394, 0.25, 0.0378], ["Ta", "8d", 0.1426, 0.5043, 0.5354], ["O", "4c", 0.1461, 0.25, 0.4695], ["O", "4c", 0.3702, 0.25, 0.1384], ["O", "8d", 0.0242, 0.5337, 0.2819], ["O", "8d", 0.2134, 0.0489, 0.859]], "relaxed_in": "r²SCAN", "starting_structure": "a measured one from the Crystallography Open Database"}, "values": {"band_gap_by_DD-RSH-CAM_in_eV": 6.06, "excess_of_the_least_direct_gap_over_the_band_gap_by_DD-RSH-CAM_in_eV": 0, "electronic_permittivity_by_r²SCAN": 4.47, "inverse_range_of_the_screening_in_Å⁻¹": 1.38}, "notes_on_the_results": {"notes": ["The share at long range is the inverse of the electronic permittivity, which by perturbation theory in r²SCAN is 4.47, the mean of the principal values 4.07, 4.47 and 4.87.", "The inverse range, μ = 1.38 Å⁻¹, is fitted to the screening, as calculated at 1998 wavevectors in the random-phase approximation on r²SCAN's bands.", "Band gap in DD-RSH-CAM, with spin–orbit coupling: 6.06 eV, direct, at Γ. Without the coupling the band gap is 6.07 eV. The change that the coupling makes was found on a coarser k-mesh."]}, "run_times": {"this_calculation": ["r²SCAN DFPT permittivity and Born charges with their ground state (36 atoms, 24 k-points, further k-points of its own for the field's response): 36 s on 16 vCPUs (AMD EPYC).", "RPA@r²SCAN dielectric matrix at one q-point with its ground state (36 atoms, 2 k-points, 1,979 empty bands, 150 eV screening cutoff): 56 s on 16 vCPUs (AMD EPYC).", "DD-RSH-CAM single point, 2 runs (36 atoms): 63 s (12 k-points) and 6.8 min (18 k-points) on 16 vCPUs.", "DD-RSH-CAM's screened stand-in single point with band energies, 2 runs (36 atoms, bands at 6 k-points): 3.8 min (18 k-points) and 6.4 min (12 k-points) on 16 vCPUs.", "r²SCAN+SOC single point with band energies (36 atoms, 18 k-points, with a search for the band edges over many further k-points): 27 s on 16 vCPUs (AMD EPYC).", "DD-RSH-CAM+SOC single point (36 atoms, 12 k-points): 13 min on 32 vCPUs (AMD EPYC).", "Together these used 12 vCPU-hours."]}}